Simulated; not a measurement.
{"formula": "YRhGe2", "space_group": "R-3m", "property": "orbital make-up of the electronic states", "method": {"name": "r²SCAN, with Löwdin's projections of the states", "program": "our DFT code", "known_error": "In our tests on 61 crystals, our DFT code and VASP agreed within 0.05 eV on a centre and 1 point on a share nine times in ten, but another choice of orbitals often changes a share by 10 to 60% of itself, and typically moves a centre by 0.1 eV, or by 0.3 for an early metal's d and 0.7 for a metal's p."}, "notes": ["Our DFT code projects the states on free atoms' orbitals, made orthogonal by Löwdin's method, and our own script averages over energy, so counts and shares are approximate.", "A shell's centre is the mean energy of the middle 80% of its filled states, over all its element's atoms, and its marks are the means around their 10% and 90% points. Its count includes its share of the bonds, so a formally empty shell has one too.", "Energies are from the Fermi level, and states are counted down to −12 eV, or −17 for Y 4d, Ge 4s and Ge 4p. A shell may have gaps between its marks, so its centre is a mean and needn't be a level. Weight in a distant band can pull a mark far out, and the centre too.", "Densities of states are of both spins, and are converged to about 5%, except beside narrow peaks and in dips. Those at the Fermi level are averaged over about 0.1 eV, so beside a steep edge they take in its tail.", "The rest of the states lies in shells that aren't named, such as most elements' outer s, or in no orbital, as between the atoms. Most metals' empty p shells aren't projected on, so their neighbours' counts and shares take in part of that weight.", "The d shell of Y is wide enough to take in part of the neighbours' states, so its weight in the filled states and at the Fermi level can be too high."], "caution": "The crystal's structure or ground state is in some doubt; see the notes after the results.", "values": {"filled_shells": {"Y 4d": {"electrons_per_atom": 2.2, "centre_eV": -2.76, "lower_mark_eV": -8.3, "upper_mark_eV": -0.6}, "Rh 4d": {"electrons_per_atom": 8.4, "centre_eV": -2.82, "lower_mark_eV": -5.2, "upper_mark_eV": -1.0}, "Ge 4s": {"electrons_per_atom": 1.3, "centre_eV": -9.11, "lower_mark_eV": -11.2, "upper_mark_eV": -4.8}, "Ge 4p": {"electrons_per_atom": 2.8, "centre_eV": -3.37, "lower_mark_eV": -6.8, "upper_mark_eV": -0.8}}, "states_at_the_fermi_level_per_eV_per_atom": 0.42, "mean_states_per_eV_per_atom_in_ranges_from_the_fermi_level": {"−1.5 to 0 eV": 0.55, "−0.3 to 0 eV": 0.42, "0 to 0.3 eV": 0.38, "0 to 1.5 eV": 0.35}, "shares_at_the_fermi_level_percent": {"Ge 4p": 36, "Rh 4d": 33, "Y 4d": 22, "Ge 4s": 5, "the rest": 4}, "states_at_the_fermi_level_per_eV_per_atom_of_its_element": {"Y 4d": 0.37, "Rh 4d": 0.56, "Ge 4s": 0.039, "Ge 4p": 0.3}}, "structure": {"cell": {"a": 4.152, "c": 14.939}, "sites": [["Y", "3a", 0, 0, 0], ["Rh", "3b", 0, 0, 0.5], ["Ge", "6c", 0, 0, 0.2199]], "relaxed_in": "r²SCAN", "starting_structure": "a calculated one from the Alexandria database"}, "ground_state": {"method": "r²SCAN", "program": "our DFT code", "energy_above_hull_meV_per_atom": 76, "magnetic_order": "none"}, "notes_on_the_results": {"notes": ["Within 1.5 eV of the Fermi level the density of states, per eV and atom and averaged over about 0.1 eV, is highest (0.65) at −1.00 eV. Within 1.5 eV of the Fermi level it is lowest (0.28) at +0.45 eV.", "The remaining notes are on the crystal's structure and ground state.", "The crystal lies 76 meV per atom above another structure of this formula, one built by analogy with a form of YIrGe₂, in space group Immm."]}, "run_times": {"this_property": ["Our DFT code, r²SCAN single point with density of states (4 atoms, 10×10×10 k-mesh, 19×19×19 k-mesh for the density of states): 44 s on 4 vCPUs (Intel Xeon)."]}}